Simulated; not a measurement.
{"formula": "Zn4B6O12Te", "space_group": "I-43m", "property": "Seebeck coefficient against doping and temperature", "of": {"carriers": "holes"}, "method": {"name": "Boltzmann equation at a constant relaxation time, on r²SCAN's bands with spin–orbit coupling", "program": "The DFT code and BoltzTraP2 26.3.1", "known_error": "In our only tests with gaps over 1 eV in r²SCAN, on three oxides and TiCoSb, whose gaps reach 2.2 eV, it fell short of all 14 measured coefficients, typically by a third."}, "notes": ["BoltzTraP2 interpolated the bands from 48 k-points that symmetry leaves distinct, and misses further points near the edges by about 1 meV.", "Each mass is that of one parabolic band with as many holes and the same conductivity or Seebeck coefficient.", "While one sign of carrier conducts, the coefficient depends on how the relaxation time changes with energy, and not on its length. The second set of values has scattering in proportion to the density of states, which in doped crystals missed measurements by more, nearly always falling short, and sometimes had the wrong sign.", "Doping only moves the Fermi level in the static crystal's bands, which is crude at 10²¹ per cm³. Phonon drag and polarons are left out, and whether the crystal can be so doped or so heated isn't calculated.", "The remaining notes are on the crystal's structure and ground state.", "The gap in r²SCAN is typically 20 to 30% too narrow, by our tests.", "With spin–orbit coupling a gap in r²SCAN is usually too narrow, so it needn't be nearer the real one than the gap without."], "caution": "Some of these results are doubtful; see the notes after them.", "values": {"net_doping_per_cm3": [1e+18, 1e+19, 1e+20, 1e+21], "seebeck_coefficient_microvolt_per_K": {"300 K": [771, 573, 376, 184], "600 K": [819, 621, 422, 222], "900 K": [834, 636, 437, 236]}, "seebeck_coefficient_with_scattering_by_density_of_states_microvolt_per_K": {"300 K": [686, 488, 294, 131], "600 K": [790, 592, 394, 202], "900 K": [827, 629, 431, 234]}, "conductivity_over_relaxation_time_1e18_per_ohm_m_s": {"300 K": [0.0059, 0.059, 0.58, 5.3], "600 K": [0.0039, 0.039, 0.39, 3.6], "900 K": [0.0029, 0.029, 0.29, 2.7]}, "fermi_level_below_the_valence_band_top_eV": {"300 K": [-0.17, -0.11, -0.05, 0.02], "600 K": [-0.4, -0.28, -0.16, -0.03], "900 K": [-0.64, -0.46, -0.28, -0.1]}, "conductivity_mass_in_electron_masses": {"300 K": [4.8, 4.8, 4.8, 5.3], "600 K": [7.2, 7.2, 7.3, 7.8], "900 K": [9.8, 9.8, 9.9, 10]}, "seebeck_mass_in_electron_masses": {"300 K": [8.6, 8.6, 8.6, 8.3], "600 K": [6.2, 6.2, 6.2, 5.8], "900 K": [4.7, 4.7, 4.6, 4.3]}, "highest_power_factor_over_relaxation_time_1e10_W_per_m_K2_s": {"300 K": 18, "600 K": 18, "900 K": 15}, "doping_at_that_power_factor_per_cm3": {"300 K": 1e+21, "600 K": 1e+21, "900 K": 1e+21}, "seebeck_coefficient_at_that_power_factor_microvolt_per_K": {"300 K": 184, "600 K": 222, "900 K": 236}, "gap_of_these_bands_eV": 5.0}, "structure": {"cell": {"a": 7.751}, "sites": [["Zn", "8c", 0.1872, 0.1872, 0.1872], ["B", "12d", 0.25, 0.5, 0], ["O", "24g", 0.145, 0.145, 0.4334], ["Te", "2a", 0, 0, 0]], "relaxed_in": "r²SCAN", "starting_structure": "a guess, made by putting other elements into another crystal's structure, and relaxing or resizing it with learned potentials"}, "ground_state": {"method": "r²SCAN", "program": "dft", "energy_above_hull_meV_per_atom": 1, "magnetic_order": "none"}, "notes_on_the_results": {"notes": ["The bands have a gap of 5.00 eV, against a gap of 5.12 eV without spin–orbit coupling.", "Within 0.3 eV of their top, the valence bands have maxima at Γ (one valley, shared by 2 bands) and at P (2 valleys, shared by 2 bands, 0.03 eV lower). Valleys with a barrier of under 15 meV between them count as one.", "The highest power factor is sought among the dopings of 10¹⁷ to 10²¹ per cm³ that give the coefficient the carriers' own sign, and leave the Fermi level within 0.5 eV of the gap. At 300, 600 and 900 K it is still rising at one of those limits."]}, "run_times": {"this_property": ["r²SCAN+SOC single point with band energies, 3 runs (23 atoms, 4×4×4 k-mesh): from 9 s (bands at 8 k-points) to 28 s (bands at 52 k-points) on 16 vCPUs (AMD EPYC), summing to 48 s.", "BoltzTraP2, band interpolation and Boltzmann transport (23 atoms, 24 bands, 48 irreducible k-points): 7 s on 4 vCPUs (AMD EPYC).", "BoltzTraP2, band interpolation and search for valleys (23 atoms, 24 bands, 48 irreducible k-points): 2 s on 4 vCPUs (AMD EPYC).", "Together these used 13 vCPU-minutes."]}}